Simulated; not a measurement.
{"formula": "C10H12N2O6SZn", "space_group": "C2/c", "property": "relaxed structure and formation energy", "method": {"name": "r²SCAN+rVV10", "program": "dft", "known_error": "On molecular and organic crystals with hydrogen in our tests, none with a Hubbard U, it put 14 formation energies 0.1 eV per atom below their measured enthalpies, and made volumes 5% too small, on average. Its competing phases and elements may have used any of our builds. Put on one zero, their energies agreed within 0.13 meV per atom in nine of ten, but about one magnetic run in fifty ended in another state."}, "notes": ["The hull is built from a list of measured and predicted phases of these elements, in the same method. Most of those were relaxed by a learned potential and then loosely by DFT, which in a few left the potential's cell as it was.", "The formation energy leaves out zero-point energy, which matters with so much hydrogen.", "An organic compound can lie far above the hull and still keep, since its bonds change only over high barriers.", "The groups are judged by their atoms' distances, and leave out bonds to metals.", "A label such as H1 counts that element's sites, in the structure's order.", "The formation energy is relative to N₂ molecules, H₂ molecules, hcp Zn, graphite, O₂ molecules and orthorhombic S₈.", "Our list of phases has no other structure of this formula, so none was compared.", "The gap in r²SCAN+rVV10 is typically 20 to 30% too narrow, by our tests."], "structure": {"cell": {"a": 15.142, "b": 12.583, "c": 6.641, "beta": 104.01}, "sites": [["N", "8f", 0.0896, 0.1452, 0.2775], ["H", "8f", 0.069, 0.1212, 0.7697], ["H", "8f", 0.0979, 0.3963, 0.1046], ["H", "8f", 0.0896, 0.4552, 0.3042], ["H", "8f", 0.2069, 0.2322, 0.3148], ["H", "8f", 0.1922, 0.4264, 0.6557], ["H", "8f", 0.2362, 0.1071, 0.8256], ["Zn", "4e", 0, 0.2738, 0.25], ["C", "8f", 0.05, 0.0491, 0.2657], ["C", "8f", 0.1013, 0.044, 0.7824], ["C", "8f", 0.1797, 0.1522, 0.3064], ["C", "8f", 0.1948, 0.0361, 0.8126], ["C", "8f", 0.2353, 0.0636, 0.3246], ["O", "8f", 0.0266, 0.2772, 0.5922], ["O", "8f", 0.078, 0.4134, 0.8539], ["O", "8f", 0.1009, 0.3841, 0.2538], ["S", "4e", 0, 0.6554, 0.25]], "relaxed_in": "r²SCAN+rVV10", "before_relaxation": {"source": "a measured one from the Crystallography Open Database", "space_group": "C2/c", "cell": {"a": 15.421, "b": 12.701, "c": 6.694, "beta": 102.13}, "sites": [["N", "8f", 0.0871, 0.1465, 0.2761], ["H", "8f", 0.072, 0.1057, 0.7737], ["H", "8f", 0.09, 0.391, 0.129], ["H", "8f", 0.09, 0.438, 0.289], ["H", "8f", 0.2019, 0.2195, 0.3149], ["H", "8f", 0.2091, 0.4276, 0.6603], ["H", "8f", 0.2252, 0.0929, 0.8197], ["Zn", "4e", 0, 0.2759, 0.25], ["C", "8f", 0.0494, 0.0513, 0.265], ["C", "8f", 0.0994, 0.0401, 0.7813], ["C", "8f", 0.1758, 0.1532, 0.3052], ["C", "8f", 0.1905, 0.0324, 0.8092], ["C", "8f", 0.2297, 0.0655, 0.3212], ["O", "8f", 0.0237, 0.2764, 0.5897], ["O", "8f", 0.0759, 0.4106, 0.8428], ["O", "8f", 0.0983, 0.3854, 0.2444], ["S", "4e", 0, 0.6569, 0.25]]}}, "values": {"formation_energy_eV_per_atom": -0.51, "energy_above_hull_meV_per_atom": 180, "cohesive_energy_eV_per_atom": 4.78, "band_gap_eV": 3.25, "gap_is_direct": false, "least_direct_gap_eV": 3.26, "density_g_per_cm3": 1.91, "volume_Å3_per_atom": 9.59, "magnetic_order": "none", "covalent_groups_of_non_metals_per_formula_unit": {"C10H8N2": 1, "H2O": 2, "SO4": 1}, "dimensions_of_bonding": 1, "is_polar": false, "nearest_neighbours_Å": {"H–O": 0.99, "H–C": 1.08, "N–C": 1.33, "O–S": 1.48, "Zn–O": 2.06}, "neighbours": {"N": "2 C at 1.33 and 1.34 Å (120° apart) and 1 Zn at 2.09 Å", "H1, H4, H5 and H6": "1 C at 1.08 Å", "H2 and H3": "1 O at 0.99 Å, facing 1 O at 1.63 to 1.70 Å (O–H···O 169 to 172°)", "Zn": "4 O (2 at 2.06 and 2 at 2.21 Å) and 2 N at 2.09 Å [ZnO₄N₂ octahedron, angles 79 to 95°]", "C1": "1 N at 1.34 Å and 2 C at 1.39 and 1.48 Å", "C2, C4 and C5": "1 H at 1.08 Å and 2 C at 1.39 Å (C–C–C 118 to 120°)", "C3": "1 H at 1.08 Å, 1 N at 1.33 Å and 1 C at 1.39 Å (N–C–C 123°)", "O1": "1 S at 1.48 Å and 1 Zn at 2.21 Å (S–O–Zn 137°)", "O2": "1 S at 1.49 Å", "O3": "2 H at 0.99 Å (103° apart) and 1 Zn at 2.06 Å", "S": "4 O (2 at 1.48 and 2 at 1.49 Å)"}, "lowest_mixture_of_other_formulas": [{"formula": "(NH4)4(CO3)(HCO3)2·H2O", "space_group": "Fmm2", "share_of_atoms": 0.578, "formation_energy_eV_per_atom": -0.915, "structure_is_from": "the Materials Project"}, {"formula": "C", "share_of_atoms": 0.266}, {"formula": "H2O", "space_group": "R-3", "share_of_atoms": 0.094, "formation_energy_eV_per_atom": -1.067, "structure_is_from": "the Materials Project"}, {"formula": "ZnS", "space_group": "F-43m", "share_of_atoms": 0.062, "formation_energy_eV_per_atom": -0.973, "structure_is_from": "the Materials Project"}], "energy_above_that_mixture_meV_per_atom": 180}, "measured": ["Measured at an unlisted temperature: a = 15.421 Å, b = 12.701 Å, c = 6.694 Å and β = 102.13° (Harvey et al., Acta Crystallographica C, 2000; COD 2011148). The relaxed volume is 4.2% smaller. In the measured cell, the relaxed fractional coordinates put every atom but H within 0.09 Å of its measured place, and every H within 0.26 Å. A measured place of H is often rough, above all where it was found with X-rays, which hardly see H and put it too near the atom that it is bonded to."], "notes_on_the_results": {"notes": ["DFT reaches this structure both by itself and after a learned potential has taken the relaxation's first steps. No distortion of lower symmetry was looked for, except any that an order of spins or orbitals brings, so the crystal may be unstable against one.", "Through its 2 N and 4 O, Zn shares corners with 2 S. Through its 4 O, S shares corners with 2 Zn. That count leaves out C.", "The strongest bonds, judged by their lengths, form chains, and the shortest contact between those is H–O at 1.70 Å. Between atoms other than H it is O–O at 2.68 Å.", "No moments survive from a start with parallel spins.", "The band gap is indirect, from the zone-boundary point k = (1, 0, 0) to a point near k = (1.01, 0.01, −0.23). At their nearest, the two edges' k-points lie 0.23 Å⁻¹ apart. The least direct gap lies at the zone-boundary point k = (1, 0, 0). Here k is in the reciprocal axes of the conventional cell."]}, "run_times": {"relaxation_and_ground_state": ["The learned potential PET-MAD, first guess at the structure, which DFT may not use (64 atoms): 31 s on 4 vCPUs (AMD EPYC).", "r²SCAN+rVV10 single point, 2 runs (64 atoms, 18 k-points, spin-polarised): 17 to 22 s each on 16 vCPUs (AMD EPYC).", "r²SCAN+rVV10 relaxation, 4 runs (64 atoms): from 19 s (12 k-points, 5 steps) to 54 s (18 k-points, 12 steps) on 16 vCPUs (AMD EPYC), summing to 2.0 min.", "r²SCAN+rVV10 single point with band energies, 3 runs (64 atoms, 18 k-points): from 10 s (bands at 9 k-points) to 28 s (bands at 68 k-points) on 16 vCPUs (AMD EPYC), summing to 53 s.", "Together these used 58 vCPU-minutes."]}}